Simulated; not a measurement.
{"formula": "AgHgRhF6", "space_group": "P-31c", "property": "band gap", "method": {"name": "HSE06, without phonons or spin–orbit coupling, but for the values that name the coupling", "program": "dft", "known_error": "In our tests on 13 compounds of Ru, Rh or Os without moments, to which it gave under 2.3 eV, HSE06's gap was always wider than the measured one, by 0.35 eV on average."}, "notes": ["If this gap lies between the filled and the empty d levels of Rh, excitations within that shell can absorb light far below it.", "The change that spin–orbit coupling makes to the gap is from HSE06 made self-consistent with it."], "structure": {"cell": {"a": 5.876, "c": 8.866}, "sites": [["Ag", "2b", 0, 0, 0], ["Hg", "2c", "1/3", "2/3", 0.25], ["Rh", "2d", "2/3", "1/3", 0.25], ["F", "12i", 0.0448, 0.3821, 0.6326]], "relaxed_in": "r²SCAN", "starting_structure": "a calculated one from the Alexandria database"}, "values": {"band_gap_eV": 2.54, "gap_type": "direct", "valence_top_at": "Γ", "conduction_bottom_at": "Γ", "least_direct_gap_eV": 2.54, "band_gap_with_spin_orbit_eV": 2.48, "least_direct_gap_with_spin_orbit_eV": 2.48}, "ground_state": {"method": "r²SCAN", "program": "dft", "energy_above_hull_meV_per_atom": 15, "band_gap_eV": 1.08, "band_gap_with_spin_orbit_eV": 1.03, "magnetic_order": "none"}, "run_times": {"this_property": ["HSE06 single point with band energies (18 atoms, 75 k-points, bands at 3 k-points): 73 s on 16 vCPUs (Intel Xeon).", "HSE06 single point (18 atoms, 18 k-points): 15 s on 16 vCPUs (Intel Xeon).", "HSE06+SOC single point (18 atoms, 18 k-points): 2.4 min on 16 vCPUs (Intel Xeon).", "Together these used 61 vCPU-minutes."]}}